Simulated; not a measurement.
{"formula": "PdB2O4", "space_group": "I-42d", "property": "point defect", "of": {"defect": "F on O's site", "site": ["O", "8d", 0.2487, 0.25, 0.125]}, "method": {"name": "r²SCAN supercell at one k-point, searched from several starting structures in PBEsol, corrected for its size, and set against HSE06's band edges", "program": "VASP 6.6.1, with our DFT code for the band edges and the permittivity, and pydefect 0.10.1 for the correction"}, "notes": ["Only the nearest neighbours are listed, so longer bonds may be left out.", "The remaining notes are on the crystal's structure and ground state.", "In our tests on compounds of Rh, Ir, Pd, Pt or Au with oxygen or a halogen, the gap in r²SCAN was typically 30 to 50% narrower than HSE06's, which may itself be too wide."], "caution": "Some of these results are doubtful; see the notes after them.", "values": {"stable_charges": null, "transition_levels": null, "formation_energy_with_fermi_level_at_valence_band_top_eV": null, "formation_energy_with_fermi_level_in_mid_gap_eV": null}, "structure": {"cell": {"a": 11.685, "c": 5.709}, "sites": [["Pd", "4a", 0, 0, 0], ["Pd", "8d", 0.4196, 0.25, 0.125], ["B", "8d", 0.9992, 0.25, 0.125], ["B", "16e", 0.1483, 0.6846, 0.4465], ["O", "8d", 0.2487, 0.25, 0.125], ["O", "8d", 0.5893, 0.25, 0.125], ["O", "16e", 0.0698, 0.6625, 0.248], ["O", "16e", 0.0736, 0.1872, 0.2913]], "relaxed_in": "r²SCAN", "starting_structure": "a measured one from the Crystallography Open Database"}, "ground_state": {"method": "r²SCAN", "program": "our DFT code", "energy_above_hull_meV_per_atom": 0, "magnetic_order": "none"}, "notes_on_the_results": {"notes": ["Charges from +1 to −1 were calculated, in a supercell of 126 atoms whose images lie 11.7 Å apart. There, at one mean-value k-point, away from Γ, VASP relaxed eleven defect structures with PBEsol, and then, with r²SCAN, the best at each charge that the defect held. A relaxation stops, often at its first step in the second functional, once it is predicted to gain under 4 meV more in the first or 8 meV in the second, and that gain is counted. One that runs out of steps may have up to 50 meV left. The size correction (after Kumagai and Oba) uses a static permittivity of 6.3 to 6.5 by axis. Of three sites it is on the one that is lowest at a charge of +1, by 0.11 and 0.41 eV in PBEsol. Its other charges were started only there, and on another site its levels may differ. Of the four sites that O has, only three were calculated.", "The band edges are HSE06's, by our DFT code, 2.9 eV apart. Aligned by the mean electrostatic potential, HSE06's valence-band top lies 1.04 eV below r²SCAN's, and its conduction-band bottom 0.71 eV above r²SCAN's, whose gap is 1.18 eV with the supercell's settings. Unless it is said below, a deep level stays put while those edges move, so its depth changes by that edge's shift.", "The defect's levels aren't settled, since at a charge of −1 a run didn't finish or didn't settle.", "The study goes on without counting those runs of the defect, so none of the numbers below is settled. That leaves no calculated state at a charge of −1, though one there may be stable. It may lie far lower, so any formation energy below may be far too high, and any charge beyond those that were calculated is a guess. As the Fermi level rises through the gap, the defect's charge goes from +1 to 0. (+1/0) lies 2.03 eV above the valence-band top and 0.90 eV below the conduction-band bottom: its electron traps itself on a single Pd (one with 1 F and 3 O neighbours). That comes from the closed shell's own orbital, counted from the band edge, which avoids the self-interaction that spreads such a carrier. This level moves with that edge, so HSE06's shift is no part of its depth.", "At a charge of +1, it has 2 B at 1.71 Å and 1 Pd at 2.03 Å, where O had 2 B at 1.46 Å and 1 Pd at 2.00 Å. At a charge of 0 the defect has the trapped electron. 66% of its orbital is on one Pd, with 23% in all on three O nearby. The Pd's 3 bonds to O, of 1.95 to 2.04 Å, lengthen by 0.08 Å, and its bond to F, of 2.03 Å, lengthens by 0.10 Å.", "Formation energy, not settled: 1.49 eV with the Fermi level in mid-gap (0.02 eV at the valence-band top and 2.05 eV at the conduction-band bottom), under the conditions of growth that favour the defect most, with chemical potentials, counted from the elements at 0 K, of −2.48 eV for F and −1.17 eV for O, in equilibrium with elemental Pd and solid BOF from our own calculations.", "At a charge of 0 the defect can capture a hole from the valence-band top, which frees 2.03 eV. Its luminescence isn't settled, since its levels aren't, so these numbers are only for information. The atoms then move, by 1.1 amu^½ Å in mass-weighted distance, and give 0.62 eV to phonons, so the emission peaks at 1.41 eV. Of that relaxation, 0.15 eV is the correction for the cell's size, mostly for the ions' polarisation beyond it. The motion and its forces are only those within the cell. By the forces that set off that motion, the phonons' mean energy is 101 meV, and so the Huang–Rhys factor is 6.1. That makes the band 0.59 eV wide at half its height in the cold, and 0.60 eV at 300 K. The two states' parabolas cross 0.80 eV up, which is the classical barrier to capture without light. Any error in HSE06's gap passes into these energies.", "At a charge of −1 at least one starting structure didn't settle, or rearranged the whole cell, and is left out. At a charge of −1 the extra electrons spread widely from each of the search's usual starting structures that settled in PBEsol, whose conduction band lies too low. So three distorted starting structures were relaxed again at a k-point where that band lies 0.32 eV higher. None gave a settled structure with those electrons localised in the gap. A DX centre isn't ruled out."], "on_the_method": {"known_error": "Twenty donors' levels were 0.15 eV from measured ones on average, but the seven deeper than 0.1 eV were 0.4 off and the worst 1.4; formation energies were 0.5 eV off for Schottky and Frenkel pairs, nearly all in halides, and a like calculation of neutral oxygen vacancies was 0.8 eV off."}}, "run_times": {"this_property": ["Our DFT code, r²SCAN single point (42 atoms, 24 k-points): 22 s on 4 vCPUs (Intel Xeon).", "Our DFT code, HSE06 single point with band energies (42 atoms, 45 k-points, bands at 2 k-points): 4.4 min on 16 vCPUs (Intel Xeon).", "Our DFT code, r²SCAN single point with band energies (42 atoms, 45 k-points, bands at 4 k-points): 27 s on 4 vCPUs (Intel Xeon).", "Our DFT code, r²SCAN DFPT Γ-point phonons, permittivity and Born charges with their ground state (42 atoms, 81 k-points, further k-points of its own for the field's response): 5.7 min on 16 vCPUs (AMD EPYC).", "pydefect, finite-size charge corrections, 12 runs: 1 to 3 s each on 4 vCPUs, summing to 26 s.", "Its runs, timed or not, include those on the perfect crystal, and any on an element, but not those behind its hull of competing phases."]}}